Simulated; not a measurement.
{"material": "Pt(001) on NaTaO₃(120) (orthorhombic perovskite structure)", "family": "metal films on oxides and halides", "design": {"metal": "Pt(001)", "substrate": "NaTaO3(120)"}, "interface": "Pt(001) on NaTaO₃(120) (orthorhombic perovskite structure)", "metal_structure": "fcc", "model": "A clean film on a clean face, at 0 K. It is strained to a common cell with at least six of its atoms to a layer, and never to a smaller one or a multiple of that, even where the two lattices match, so it usually meets the face at many different sites. The work of adhesion is the work to part them, or twice the metal's surface energy if that is less. The contact angle follows from it by the Young–Dupré equation.", "method": "r²SCAN+rVV10 with PAW at 450 eV, in the DFT code. The learned potential PET-MAD searched for the face's reconstruction and the film's placing, and DFT relaxed the lowest that it found, with the ceramic's lower half held and the film's outer layers rigid. There is no dipole correction. Each material's crystal and surface energy, and an insulator's band edges, were calculated once beforehand, and aren't among this design's timed runs.", "check_against_measurements": {"summary": "The work of adhesion was compared with published wetting, mostly read at second hand (Harding 1970, Ogino 1973, Li 1992, Gladkikh 2015, and others). Nearly all is of liquid drops, whose works were divided by 0.78, the median ratio of the liquids' measured tensions to the calculated surface energies. On 46 pairs, changes were 0.73 J/m² off, against 0.84 for predicting none, but changes of substrate alone were no better than predicting none, and Fe, Co and Ni on silica came out about 1 J/m² too low. So the least change is supported only for a change of metal. A single contact angle, fitted to all pairs, does better, at 0.60. Pairs that reacted in the laboratory were left out, though some are allowed here, such as Ti on MgO. The angle was not scored, and the height and the barrier are unchecked. Three pairs that were found later, on Y₂O₃ and BaTiO₃, were missed by 0.4 to 0.6 J/m², and leave those figures nearly as they are. Only 16 of the listed crystals were compared, so the rest are unchecked, as are films of Sb, Bi and compounds.", "properties": {"work of adhesion": {"bar": "missed, with an error in a change of 0.73 J/m² where at most 0.45 was allowed, and 73% of signs right where 80% were needed", "least_change_taken_as_resolved": "0.8 J/m²"}}, "failed": {"a work of adhesion's change between two substrates": "an error in a change of 0.68 J/m², against a bar of 0.45 and 0.60 for predicting no change"}}, "known_limit": "The work to part is the strained film's, while the metal's surface energy is the unstrained one. The contact angle, the cap on the work of adhesion and any interface energy therefore mix the two, and may be biased where the strain changes the film's area by over 5%, as it does in this cell. The size of that bias wasn't calculated.", "warnings": ["There is no Hubbard U, and no spin unless the metal is a magnet, so electrons that pass to the oxide's cations are poorly described."], "caution": "Some of these results are doubtful; see the notes after them.", "work_of_adhesion_J_per_m2": 1.06, "work_to_part_J_per_m2": 1.06, "work_to_part_before_sides_relax_J_per_m2": 2.32, "work_to_part_by_PET_MAD_J_per_m2": 0.53, "given_back_as_sides_relax_J_per_m2": {"film": 0.23, "ceramic": 1.03}, "contact_angle_degrees": 125, "metal_surface_energy_J_per_m2": 2.5, "ceramic_surface_energy_mean_of_both_faces_J_per_m2": 1.39, "first_layer_above_highest_ceramic_atom_angstrom": 1.92, "first_layer_to_nearest_ceramic_atom": {"Pt–O": {"least_angstrom": 2.01, "mean_angstrom": 2.71, "film_atoms": 10, "film_atoms_near_the_least": 4, "near_means_within_angstrom": 0.35}, "Pt–Na": {"least_angstrom": 2.81, "mean_angstrom": 3.43, "film_atoms": 10, "film_atoms_near_the_least": 3, "near_means_within_angstrom": 0.35}, "Pt–Ta": {"least_angstrom": 2.66, "mean_angstrom": 3.34, "film_atoms": 10, "film_atoms_near_the_least": 2, "near_means_within_angstrom": 0.35}}, "in_the_top_angstrom_of_a_cell_of_the_bare_face": "2 O and 2 Na", "area_angstrom2": 73.1, "film_principal_strains": [-0.0211, -0.0304], "angle_as_laid_between_film_shortest_in_plane_bond_and_face_shortest_repeat_degrees": 0.0, "k_mesh": [5, 2, 1], "electron_barrier_with_HSE06_edges_eV": 1.26, "ceramic_HSE06_gap_on_its_mesh_eV": 4.28, "barrier_range_over_the_middle_atoms_eV": 0.66, "barrier_definition": "The bulk's HSE06 conduction edge, lined up on the electrostatic potential at the slab's middle atoms, less the slab's r²SCAN+rVV10 Fermi level. The range is the span of those atoms' line-ups. That span is between single sites of a thin, relaxed slab, and isn't the mean's error. In 173 test designs the innermost atoms alone moved the mean by at most about 0.25 eV.", "bulk_HSE06_and_r2SCAN_edges_seconds_on_16_CPUs": 293, "crystals": ["NaTaO₃ is indexed in Pnma, with a = 5.504 Å, b = 7.742 Å, c = 5.435 Å, as DFT relaxed it. It started from the Crystallography Open Database's entry 2310716, which PET-MAD relaxed first."], "structure_relaxed_by_PET_MAD": {"cell_angstrom": [[0.0, 5.435, 0.0], [-13.458, 0.0, 0.0], [0.0, 0.0, 28.638]], "elements": ["O", "O", "Na", "O", "Ta", "Ta", "O", "Na", "O", "O", "O", "O", "Na", "O", "Ta", "Ta", "O", "Na", "O", "O", "O", "O", "Na", "O", "Ta", "Ta", "O", "Na", "O", "O", "O", "O", "Na", "O", "Ta", "Ta", "O", "Na", "O", "O", "O", "O", "Na", "O", "Ta", "Ta", "O", "Na", "O", "O", "O", "O", "Na", "O", "Ta", "Ta", "O", "Na", "O", "O", "Pt", "Pt", "Pt", "Pt", "Pt", "Pt", "Pt", "Pt", "Pt", "Pt", "Pt", "Pt", "Pt", "Pt", "Pt", "Pt", "Pt", "Pt", "Pt", "Pt", "Pt", "Pt", "Pt", "Pt", "Pt", "Pt", "Pt", "Pt", "Pt", "Pt", "Pt", "Pt", "Pt", "Pt", "Pt", "Pt", "Pt", "Pt", "Pt", "Pt"], "positions_angstrom": [[-0.742, 2.778, 5.554], [-7.505, 2.394, 5.5], [-2.934, 2.764, 6.199], [-9.87, 4.863, 6.743], [-6.6, 2.755, 6.979], [-13.196, 2.761, 7.012], [-3.122, 0.544, 6.775], [-9.676, 2.643, 6.118], [-5.266, 4.085, 6.868], [-11.685, 1.618, 7.057], [-12.685, 4.512, 7.476], [-5.806, 1.216, 7.7], [-1.227, 0.015, 8.257], [-7.878, 3.179, 8.258], [-4.254, 5.406, 8.034], [-10.954, 5.404, 8.044], [-0.876, 2.278, 8.396], [-7.748, 0.028, 8.475], [-3.192, 3.898, 8.657], [-9.702, 1.158, 8.953], [-10.445, 3.878, 9.247], [-3.39, 1.219, 9.373], [-12.334, 2.703, 10.043], [-5.603, 4.974, 9.793], [-2.276, 2.718, 9.986], [-9.039, 2.717, 9.982], [-12.241, 0.422, 9.888], [-5.39, 2.648, 10.107], [-1.087, 4.294, 10.298], [-7.465, 1.576, 10.545], [-8.148, 4.291, 10.812], [-1.142, 1.55, 11.052], [-10.202, 5.406, 11.337], [-3.422, 3.123, 11.416], [-13.354, 0.009, 11.334], [-6.591, 5.421, 11.333], [-10.005, 2.346, 11.549], [-3.225, 5.456, 11.448], [-12.215, 3.994, 11.964], [-5.216, 1.142, 12.123], [-5.902, 3.87, 12.437], [-12.372, 1.276, 12.572], [-7.946, 2.796, 13.008], [-1.183, 4.863, 12.956], [-11.275, 2.741, 13.234], [-4.52, 2.694, 13.204], [-7.728, 0.525, 13.105], [-0.854, 2.618, 13.303], [-10.037, 4.321, 13.573], [-2.898, 1.54, 13.626], [-3.636, 4.252, 14.004], [-10.077, 1.567, 14.207], [-5.702, 5.314, 14.426], [-12.387, 3.227, 14.649], [-8.843, 0.024, 14.505], [-2.149, 0.038, 14.436], [-5.299, 2.117, 14.772], [-12.027, 0.024, 14.471], [-7.598, 4.074, 14.931], [-0.549, 0.886, 15.045], [-21.026, 3.722, 16.911], [-18.331, 4.491, 17.164], [-15.597, 4.307, 16.934], [-13.359, 6.104, 16.934], [-23.721, 4.386, 17.051], [-21.504, 6.502, 16.868], [-18.884, 7.258, 16.818], [-16.052, 7.002, 17.078], [-12.835, 8.782, 16.727], [-24.126, 7.082, 17.082], [-22.554, 5.636, 19.177], [-19.839, 5.748, 19.034], [-17.144, 5.747, 19.163], [-14.484, 5.593, 19.212], [-11.822, 5.691, 19.062], [-22.478, 2.915, 19.068], [-19.79, 3.01, 19.132], [-17.082, 3.021, 19.105], [-14.38, 2.882, 18.953], [-11.735, 2.997, 19.162], [-21.148, 4.346, 21.175], [-18.456, 4.346, 21.175], [-15.764, 4.346, 21.175], [-13.073, 4.346, 21.175], [-23.839, 4.346, 21.175], [-21.148, 7.064, 21.175], [-18.456, 7.064, 21.175], [-15.764, 7.064, 21.175], [-13.073, 7.064, 21.175], [-23.839, 7.064, 21.175], [-22.493, 5.705, 23.138], [-19.802, 5.705, 23.138], [-17.11, 5.705, 23.138], [-14.419, 5.705, 23.138], [-11.727, 5.705, 23.138], [-22.493, 2.988, 23.138], [-19.802, 2.988, 23.138], [-17.11, 2.988, 23.138], [-14.419, 2.988, 23.138], [-11.727, 2.988, 23.138]]}, "structure_relaxed_by_DFT": {"cell_angstrom": [[0.0, 5.435, 0.0], [-13.458, 0.0, 0.0], [0.0, 0.0, 28.638]], "elements": ["O", "O", "Na", "O", "Ta", "Ta", "O", "Na", "O", "O", "O", "O", "Na", "O", "Ta", "Ta", "O", "Na", "O", "O", "O", "O", "Na", "O", "Ta", "Ta", "O", "Na", "O", "O", "O", "O", "Na", "O", "Ta", "Ta", "O", "Na", "O", "O", "O", "O", "Na", "O", "Ta", "Ta", "O", "Na", "O", "O", "O", "O", "Na", "O", "Ta", "Ta", "O", "Na", "O", "O", "Pt", "Pt", "Pt", "Pt", "Pt", "Pt", "Pt", "Pt", "Pt", "Pt", "Pt", "Pt", "Pt", "Pt", "Pt", "Pt", "Pt", "Pt", "Pt", "Pt", "Pt", "Pt", "Pt", "Pt", "Pt", "Pt", "Pt", "Pt", "Pt", "Pt", "Pt", "Pt", "Pt", "Pt", "Pt", "Pt", "Pt", "Pt", "Pt", "Pt"], "positions_angstrom": [[-0.742, 2.778, 5.554], [-7.505, 2.394, 5.5], [-2.934, 2.764, 6.199], [-9.87, 4.863, 6.743], [-6.6, 2.755, 6.979], [-13.196, 2.761, 7.012], [-3.122, 0.544, 6.775], [-9.676, 2.643, 6.118], [-5.266, 4.085, 6.868], [-11.685, 1.618, 7.057], [-12.685, 4.512, 7.476], [-5.806, 1.216, 7.7], [-1.227, 0.015, 8.257], [-7.878, 3.179, 8.258], [-4.254, 5.406, 8.034], [-10.954, 5.404, 8.044], [-0.876, 2.278, 8.396], [-7.748, 0.028, 8.475], [-3.192, 3.898, 8.657], [-9.702, 1.158, 8.953], [-10.445, 3.878, 9.247], [-3.39, 1.219, 9.373], [-12.334, 2.703, 10.043], [-5.603, 4.974, 9.793], [-2.276, 2.718, 9.986], [-9.039, 2.717, 9.982], [-12.241, 0.422, 9.888], [-5.39, 2.648, 10.107], [-1.087, 4.294, 10.298], [-7.465, 1.576, 10.545], [-8.155, 4.293, 10.806], [-1.144, 1.548, 11.046], [-10.213, 5.399, 11.325], [-3.422, 3.129, 11.411], [-13.351, 0.002, 11.325], [-6.59, 5.42, 11.329], [-10.0, 2.334, 11.55], [-3.223, 5.457, 11.453], [-12.219, 3.982, 11.945], [-5.214, 1.141, 12.12], [-5.91, 3.862, 12.415], [-12.362, 1.268, 12.542], [-7.934, 2.781, 12.945], [-1.179, 4.853, 12.937], [-11.263, 2.73, 13.216], [-4.506, 2.705, 13.189], [-7.726, 0.525, 13.1], [-0.843, 2.614, 13.232], [-10.054, 4.323, 13.555], [-2.88, 1.571, 13.621], [-3.652, 4.293, 13.947], [-10.1, 1.55, 14.207], [-5.713, 5.322, 14.373], [-12.413, 3.208, 14.599], [-8.84, 0.008, 14.502], [-2.14, 0.048, 14.409], [-5.267, 2.13, 14.763], [-12.028, -0.014, 14.38], [-7.607, 4.023, 14.834], [-0.522, 0.886, 14.972], [-21.084, 3.761, 16.823], [-18.402, 4.381, 17.126], [-15.67, 4.414, 16.874], [-13.243, 6.077, 16.827], [-23.776, 4.439, 16.998], [-21.461, 6.544, 16.774], [-18.827, 7.114, 16.774], [-15.918, 7.12, 17.07], [-12.904, 8.759, 16.644], [-24.088, 7.149, 17.012], [-22.544, 5.707, 19.071], [-19.85, 5.788, 18.956], [-17.166, 5.773, 19.022], [-14.488, 5.724, 19.106], [-11.81, 5.752, 19.005], [-22.506, 2.983, 19.005], [-19.834, 3.039, 19.051], [-17.117, 3.031, 19.05], [-14.392, 3.029, 18.915], [-11.75, 3.062, 19.067], [-21.175, 4.394, 21.061], [-18.484, 4.394, 21.061], [-15.792, 4.394, 21.061], [-13.101, 4.394, 21.061], [-23.867, 4.394, 21.061], [-21.175, 7.111, 21.061], [-18.484, 7.111, 21.061], [-15.792, 7.111, 21.061], [-13.101, 7.111, 21.061], [-23.867, 7.111, 21.061], [-22.521, 5.752, 23.024], [-19.83, 5.752, 23.024], [-17.138, 5.752, 23.024], [-14.446, 5.752, 23.024], [-11.755, 5.752, 23.024], [-22.521, 3.035, 23.024], [-19.83, 3.035, 23.024], [-17.138, 3.035, 23.024], [-14.446, 3.035, 23.024], [-11.755, 3.035, 23.024]]}, "notes_on_the_results": {"warnings": ["The first layer's atoms have moved sideways against one another by 0.8 Å in rms, so that layer has turned or rearranged under the rest of the film, and the results are for that structure. In PET-MAD this placing takes 0.53 J/m² to part, against a median of 0.46 for all 16."]}, "run_times": ["search of a film's placings with PET-MAD (100 atoms): 152 s on 16 vCPUs (AMD EPYC).", "r²SCAN+rVV10 relaxation of a slab, 5 runs (40 to 100 atoms): 41 to 593 s each on 16 vCPUs (AMD EPYC, Intel Xeon).", "r²SCAN+rVV10 levels of a slab (100 atoms): 113 s on 16 vCPUs (AMD EPYC)."]}